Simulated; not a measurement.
{"series": "Co(CH2CHCH2)(CO)3* → Co(CH2CHCH)(CO)3* + H*, on the clean faces of conductors", "what_changes": "the face", "about": "These values are gathered from the members' own records, and the series may have further members that aren't given here. A pair of members is compared in the methods that have both. The methods disagree on it if two put it in opposite orders, each by more than any stated margin, and it's otherwise too close to tell if one is within that margin. Signs are counted likewise. A percentage is null where the mean size is within the margin. Agreement between methods doesn't show that they're right.", "quantities": [{"quantity": "the reaction's energy, in eV", "methods_and_checks": ["Plane-wave PAW DFT. rev-vdW-DF2 made the structures and vibrations, from starts that learned potentials proposed, and r²SCAN+rVV10, optB88-vdW and RPBE are single points on those structures. optB88-vdW is close kin to rev-vdW-DF2, so their agreement shows little, and RPBE has no dispersion, so it binds large fragments too weakly. A star marks what is adsorbed. Each fragment is alone in its cell on a clean face, where a film that grows is crowded and rough. Energies are electronic, with no zero-point energy unless they say so. Against 9 binding energies of H, O and small molecules on Ru, Rh and Ir, derived from measurements, the mean absolute error was 0.33 eV (29% of the mean size) in rev-vdW-DF2, 0.49 (43%) in r²SCAN+rVV10, 0.33 (29%) in optB88-vdW and 0.29 (25%) in RPBE. In rev-vdW-DF2, all of them were too strong. RPBE's error is mostly that of NH₃ and two alkanes, which it binds too weakly or not at all. In rev-vdW-DF2, 7 differences between them of over 0.2 eV (0.61 on average) were 25% off, and 100% had the right sign. So rev-vdW-DF2 missed our pass mark (0.2 eV and 25%, with differences under 50% off and 85% right in sign). Trends between faces are barely tested. No measured case had a halogen, a precursor or a large ligand, or was on Mo or a compound. In all 26 whole reactions that were checked against tabulated enthalpies (of metal halides, carbonyls and RuO₄), all four methods put the way from the gaseous precursor to the film too far uphill, by a mean 1.6 to 1.9 eV a molecule (47% to 57% of the mean size). Their spread doesn't show this error, and how it's shared among the steps is unknown."], "members": [{"member": "Co(0001)", "note": "Co(CH2CHCH2)(CO)3* has a ligand that touches its Co only by another atom than the usual C, which is 2.51 Å away. Co(CH2CHCH2)(CO)3* changes the cell's moment by -3.0 μB in rev-vdW-DF2, but by +0.1 in r²SCAN+rVV10, so their magnetic states may differ. Co(CH2CHCH)(CO)3* changes the cell's moment by -2.9 μB in rev-vdW-DF2, but by +0.7 in r²SCAN+rVV10, so their magnetic states may differ.", "rev-vdW-DF2": -0.42, "r²SCAN+rVV10": -0.55, "optB88-vdW": -0.27, "RPBE": -0.18}, {"member": "CoAl(110)", "note": "Co(CH2CHCH2)(CO)3* is taken as it lands from the gas, with no full bond from its Co to the slab. A form with one may be much lower, and may be the one in which it lands on another face. Co(CH2CHCH)(CO)3* has a moment, but r²SCAN+rVV10 would make the whole slab a magnet. So that method ran without spin, and its energy includes rev-vdW-DF2's change with spin, of -0.05 eV. Co(CH2CHCH)(CO)3* had the program's warning on its electronic state: unconfirmed state.", "rev-vdW-DF2": -3.11, "r²SCAN+rVV10": -3.36, "optB88-vdW": -2.96, "RPBE": -2.45}, {"member": "CoSi(100)", "note": "Co(CH2CHCH2)(CO)3* has a moment, but r²SCAN+rVV10 would make the whole slab a magnet. So that method ran without spin, and its energy includes rev-vdW-DF2's change with spin, of -0.00 eV.", "rev-vdW-DF2": -0.29, "r²SCAN+rVV10": -0.31, "optB88-vdW": -0.21, "RPBE": -0.19}, {"member": "CoSi₂(110)", "note": "Co(CH2CHCH2)(CO)3* is taken as it lands from the gas, with no full bond from its Co to the slab. A form with one may be much lower, and may be the one in which it lands on another face. ", "rev-vdW-DF2": -1.52, "r²SCAN+rVV10": -2.07, "optB88-vdW": -1.25, "RPBE": -0.62}, {"member": "CoSi₂(111)", "note": "Co(CH2CHCH2)(CO)3* is taken as it lands from the gas, with no full bond from its Co to the slab. A form with one may be much lower, and may be the one in which it lands on another face. ", "rev-vdW-DF2": -1.22, "r²SCAN+rVV10": -1.81, "optB88-vdW": -0.91, "RPBE": -0.39}], "agreement": {"margin": 0.05, "all methods but RPBE": {"on_each_member's_sign": {"agree": 5, "disagree": 0}, "on_each_pair's_order": {"agree": 10, "disagree": 0}}, "all methods": {"on_each_member's_sign": {"agree": 5, "disagree": 0}, "on_each_pair's_order": {"agree": 9, "disagree": 0, "too_close_to_tell": 1}}, "r²SCAN+rVV10 against rev-vdW-DF2": {"on_each_member's_sign": {"agree": 5, "disagree": 0}, "on_each_pair's_order": {"agree": 10, "disagree": 0}, "mean_difference": -0.308, "mean_absolute_difference_as_percent_of_the_mean_size": 23.5, "mean_absolute_difference_in_changes_between_members_as_percent_of_their_mean_size": 23.1}, "optB88-vdW against rev-vdW-DF2": {"on_each_member's_sign": {"agree": 5, "disagree": 0}, "on_each_pair's_order": {"agree": 10, "disagree": 0}, "mean_difference": 0.192, "mean_absolute_difference_as_percent_of_the_mean_size": 14.6, "mean_absolute_difference_in_changes_between_members_as_percent_of_their_mean_size": 8.6}, "RPBE against rev-vdW-DF2": {"on_each_member's_sign": {"agree": 5, "disagree": 0}, "on_each_pair's_order": {"agree": 9, "disagree": 0, "too_close_to_tell": 1}, "mean_difference": 0.546, "mean_absolute_difference_as_percent_of_the_mean_size": 41.6, "mean_absolute_difference_in_changes_between_members_as_percent_of_their_mean_size": 32.5}}}, {"quantity": "the barrier, as the rise from the reactants to the highest of them, the top and the products, in eV", "methods_and_checks": ["Plane-wave PAW DFT. rev-vdW-DF2 made the structures and vibrations, from starts that learned potentials proposed, and r²SCAN+rVV10, optB88-vdW and RPBE are single points on those structures. optB88-vdW is close kin to rev-vdW-DF2, so their agreement shows little, and RPBE has no dispersion, so it binds large fragments too weakly. A star marks what is adsorbed. Each fragment is alone in its cell on a clean face, where a film that grows is crowded and rough. Energies are electronic, with no zero-point energy unless they say so. Against 15 barriers of small molecules on Ru, Rh, Ir and NiAl, derived from measurements (three are those of functionals that match molecular beams, one of them RPBE), the mean absolute error was 0.41 eV (46% of the mean size) in rev-vdW-DF2, 0.50 (55%) in r²SCAN+rVV10, 0.35 (39%) in optB88-vdW and 0.16 (18%) in RPBE. On average rev-vdW-DF2 put the 7 from the gas 0.56 eV (77%) too low, the 5 splittings on the surface 0.29 eV (31%) too low and the 3 recombinations 0.28 eV (22%) too high. In rev-vdW-DF2, 29 differences between them of over 0.2 eV (0.87 on average) were 58% off, and 86% had the right sign. So rev-vdW-DF2 missed our pass mark (0.2 eV and 25%, with differences under 50% off and 85% right in sign). RPBE met it. Trends between faces are barely tested. No measured case had a halogen, a precursor or a large ligand, or was on Mo or a silicide. In all 26 whole reactions that were checked against tabulated enthalpies (of metal halides, carbonyls and RuO₄), all four methods put the way from the gaseous precursor to the film too far uphill, by a mean 1.6 to 1.9 eV a molecule (47% to 57% of the mean size). Their spread doesn't show this error, and how it's shared among the steps is unknown."]}]}